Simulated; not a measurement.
{"formula": "C11H19Cl2FeN2PS", "space_group": "P-1", "property": "effective masses", "method": {"name": "r²SCAN+rVV10 without spin–orbit coupling or phonons, as the bare bands' conductivity masses, averaged over each edge's carriers at 300 K", "program": "The DFT code and BoltzTraP2 26.3.1"}, "notes": ["A carrier's mass is the harmonic mean over directions.", "The distance to the next band is the least at one k-point, among the states within 0.1 eV of the edge.", "A density-of-states mass is that of one band with both spins which would hold as many carriers.", "The moments are held in their order, which a real crystal may have lost at 300 K. Another order, even of nearly the same energy, can halve or double a heavy mass.", "Values are capped at 50 mₑ. A heavier mass is only rough, and the interpolation's noise can make it far too light.", "Coordinates of k are in the reciprocal axes of the conventional cell.", "The remaining notes are on the crystal's structure and ground state.", "Without a U, the gap in r²SCAN+rVV10 of a compound with moments on an open d shell can be several times too narrow.", "r²SCAN+rVV10 can choose the wrong magnetic order, or give one to a crystal that really has none."], "caution": "Some of these results are doubtful; see the notes after them.", "values": {"electron_mass_mₑ": "over 50", "electron_masses_by_direction_mₑ": {"at 11° from a": 49, "at 11° from the normal to the ab plane": "over 50", "at 4° from the normal to the ac plane": "over 50"}, "electron_density_of_states_mass_mₑ": 11, "effective_density_of_conduction_states_at_300_K_per_cm3": 8.8e+20, "conduction_bottom_at": "zone-boundary point k = (0.5, 0, 0.5)", "distance_to_the_next_conduction_band_of_its_spin_eV": 0.02, "distance_to_the_conduction_bottom_of_the_other_spin_eV": 0.63, "hole_mass_mₑ": "over 50", "hole_masses_by_direction_mₑ": {"at 16° from [1−10]": "over 50", "at 12° from [111]": "over 50", "at 22° from the normal to the ab plane": "over 50"}, "hole_density_of_states_mass_mₑ": 16, "effective_density_of_valence_states_at_300_K_per_cm3": 1.6e+21, "valence_top_at": "zone-boundary point k = (0.5, 0.5, 0.5)", "distance_to_the_next_valence_band_of_its_spin_eV": 0.0, "distance_to_the_valence_top_of_the_other_spin_eV": 1.42}, "structure": {"cell": {"a": 8.198, "b": 10.02, "c": 10.067, "alpha": 85.21, "beta": 69.88, "gamma": 82.39}, "sites": [["N", "2i", 0.0865, 0.2989, 0.2873], ["N", "2i", 0.2828, 0.4201, 0.3398], ["H", "2i", 0.038, 0.6917, 0.7166], ["H", "2i", 0.0284, 0.8726, 0.8665], ["H", "2i", 0.0366, 0.2555, 0.6356], ["H", "2i", 0.0205, 0.9624, 0.3894], ["H", "2i", 0.0485, 0.8779, 0.099], ["H", "2i", 0.1086, 0.4701, 0.6925], ["H", "2i", 0.0644, 0.2814, 0.9684], ["H", "2i", 0.1271, 0.8903, 0.6021], ["H", "2i", 0.1316, 0.4226, 0.0214], ["H", "2i", 0.158, 0.0359, 0.6723], ["H", "2i", 0.2198, 0.968, 0.9876], ["H", "2i", 0.2393, 0.3627, 0.8498], ["H", "2i", 0.2552, 0.7489, 0.4008], ["H", "2i", 0.2367, 0.883, 0.1444], ["H", "2i", 0.3643, 0.1537, 0.9436], ["H", "2i", 0.4228, 0.4113, 0.0567], ["H", "2i", 0.4465, 0.5357, 0.3854], ["H", "2i", 0.4336, 0.7393, 0.9674], ["H", "2i", 0.4718, 0.6492, 0.1148], ["Fe", "2i", 0.4577, 0.2549, 0.3644], ["C", "2i", 0.0137, 0.5355, 0.3246], ["C", "2i", 0.0586, 0.9765, 0.6658], ["C", "2i", 0.0555, 0.6549, 0.3561], ["C", "2i", 0.0548, 0.0652, 0.185], ["C", "2i", 0.1314, 0.419, 0.3162], ["C", "2i", 0.1466, 0.9422, 0.0978], ["C", "2i", 0.1778, 0.3316, 0.9604], ["C", "2i", 0.2141, 0.6576, 0.378], ["C", "2i", 0.3147, 0.2423, 0.0091], ["C", "2i", 0.3219, 0.5386, 0.3692], ["C", "2i", 0.4676, 0.3202, 0.9962], ["P", "2i", 0.2159, 0.1727, 0.1888], ["S", "2i", 0.3894, 0.0731, 0.2705], ["Cl", "2i", 0.2858, 0.6663, 0.766], ["Cl", "2i", 0.3976, 0.2266, 0.5981]], "relaxed_in": "r²SCAN+rVV10", "starting_structure": "a measured one from the Crystallography Open Database"}, "ground_state": {"method": "r²SCAN+rVV10", "program": "dft", "energy_above_hull_meV_per_atom": 127, "magnetic_order": "ferromagnetic", "kind_of_order_is_decided_in_this_method": false}, "notes_on_the_results": {"notes": ["The conduction band comes within 0.02 eV of its bottom at the zone-boundary point k = (0.5, 0.5, 0.5) too.", "Electrons, whose edge lies at the zone-boundary point k = (0.5, 0, 0.5): 48.9 mₑ at 11° from a, 150 at 11° from the normal to the ab plane and 440 at 4° from the normal to the ac plane, with a harmonic mean of 100. Their band comes within 0.02 eV of that edge at the zone-boundary point k = (0.5, 0.5, 0.5), where the gap counts as direct. Their density-of-states mass, that of one band with both spins which would hold as many carriers as all their valleys do, is 10.7 mₑ. At the edge's own wavevector, the next band of its spin lies 0.09 eV higher. Among the states within 0.1 eV of the edge, that vertical distance falls to about 0.02 eV. The other spin's edge lies about 0.63 eV higher.", "Holes, whose edge lies at the zone-boundary point k = (0.5, 0.5, 0.5): 480 mₑ at 16° from [1−10], 560 at 12° from [111] and 1200 at 22° from the normal to the ab plane, with a harmonic mean of 640. Their density-of-states mass, that of one band with both spins which would hold as many carriers as all their valleys do, is 16.2 mₑ. At the edge's own wavevector, the next band of its spin lies 0.02 eV lower. Among the states within 0.1 eV of the edge, that vertical distance falls to zero. The other spin's edge lies about 1.42 eV lower.", "HSE06 puts the conduction bottom at zone-boundary point k = (0, 0.5, 0.5), so the electrons' masses may differ from these.", "The gap of these bands, 1.17 eV, is well under HSE06's, 3.30, but HSE06 can overstate the gaps of such compounds, so either may be the nearer.", "The remaining notes are on the crystal's structure and ground state.", "The magnetic order is undecided, since the lowest states are too close to rank with confidence."], "on_the_method": {"known_error": "We have no test on magnets or on crystals of molecules or on bands as narrow as its electrons' and holes', whose masses depend strongly on the functional, and whose real carriers often hop as small polarons."}}, "run_times": {"this_property": ["r²SCAN+rVV10 single point with band energies, 5 runs (74 atoms, 60 k-points, spin-polarised): from 1.8 min (bands at 2 k-points) to 6.7 min (bands at 320 k-points) on 16 vCPUs (Intel Xeon), summing to 19 min.", "BoltzTraP2, band interpolation and Boltzmann transport (74 atoms, 7 bands, 38 irreducible k-points): 4 s on 4 vCPUs (AMD EPYC).", "Together these used 5.1 vCPU-hours."]}}